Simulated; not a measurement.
{"formula": "MgTe", "space_group": "F-43m", "property": "point defect", "of": {"defect": "interstitial H"}, "method": {"name": "HSE06 supercell at one k-point, with the atoms held where r²SCAN+rVV10 left them after a search in PBEsol, and corrected for its size", "program": "VASP 6.6.1, with our DFT code for the band gap and the permittivities, and pydefect 0.10.1 for the correction", "known_error": "Hydrogen's levels were 0.09 eV from measured ones on average in eight semiconductors, though in wide gaps it came out deep where a shallow state is also seen."}, "notes": ["Charges from +1 to −1 were calculated, in a supercell of 54 atoms whose images lie 13.7 Å apart. There, at one mean-value k-point, away from Γ, VASP relaxed eleven defect structures with PBEsol, and then, with r²SCAN+rVV10, the best at each charge that the defect held. A relaxation stops, often at its first step in the second functional, once it is predicted to gain under 4 meV more in the first or 8 meV in the second, and that gain is counted. One that runs out of steps may have up to 50 meV left. The size correction (after Kumagai and Oba) uses a static permittivity of 7.2.", "Only the nearest neighbours are listed, so longer bonds may be left out.", "The remaining notes are on the crystal's structure and ground state.", "The gap in r²SCAN+rVV10 is typically 20 to 30% too narrow, by our tests.", "With spin–orbit coupling a gap in r²SCAN+rVV10 is usually too narrow, so it needn't be nearer the real one than the gap without."], "caution": "Some of these results are doubtful; see the notes after them.", "structure": {"cell": {"a": 6.441}, "sites": [["Mg", "4a", 0, 0, 0], ["Te", "4c", 0.25, 0.25, 0.25]], "relaxed_in": "r²SCAN+rVV10", "starting_structure": "a calculated one from the Open Quantum Materials Database"}, "values": {"host_band_gap_eV": 3.33, "stable_charges": [1, -1], "transition_levels": [{"charges": "+1/-1", "above_valence_band_eV": 1.56, "below_conduction_band_eV": 1.77}]}, "ground_state": {"method": "r²SCAN+rVV10", "program": "our DFT code", "energy_above_hull_meV_per_atom": 0, "magnetic_order": "none"}, "notes_on_the_results": {"notes": ["VASP then ran HSE06 on four of the defect's structures and on the perfect cell, with the atoms held. Those are the states that were stable in r²SCAN or might become so, and the hybrid hasn't tested any other charge. The valence-band top is the perfect cell's highest level, moved by r²SCAN's step from its k-point to the true top, and the gap of 3.3 eV is HSE06's by our DFT code. These values leave out spin–orbit coupling, which narrows the ground state's gap by 0.26 eV.", "As the Fermi level rises through the gap, the defect's charge goes from +1 to −1. (+1/−1) lies 1.56 eV above the valence-band top and 1.77 eV below the conduction-band bottom. It takes more than one electron at once (negative U), and there the charge 0 lies 0.56 eV higher.", "Counting from the valence-band top, the study from r²SCAN+rVV10's energies, in the same gap, has (+1/−1) at 1.46 eV.", "At a charge of +1, it has 1 Te at 1.69 Å. At a charge of −1, it has 3 Mg at 2.04 to 2.08 Å.", "HSE06 often makes so wide a gap too narrow, by a few tenths of an eV or, in the widest, by over 2 eV, so levels may lie further from one edge or both than is given, and one just inside the true gap may be missed."]}, "run_times": {"this_property": ["Our DFT code, r²SCAN single point, 2 runs (2 atoms): 3 s (5×5×5 k-mesh) and 4 s (8×8×8 k-mesh) on 4 vCPUs (Intel Xeon).", "Our DFT code, r²SCAN single point with band energies, 3 runs (2 atoms): from 3 s (5×5×5 k-mesh, bands at 11 k-points) to 6 s (7×7×7 k-mesh, bands at 4 k-points) on 4 vCPUs, summing to 13 s.", "Our DFT code, HSE06 single point (2 atoms, 4×4×4 k-mesh): 6 s on 16 vCPUs (AMD EPYC).", "Our DFT code, r²SCAN DFPT Γ-point phonons, permittivity and Born charges with their ground state (2 atoms, 5×5×5 k-mesh, further k-points of its own for the field's response): 11 s on 4 vCPUs (AMD EPYC).", "pydefect, finite-size charge corrections, 22 runs: 2 to 4 s each on 4 vCPUs, summing to 52 s.", "Its runs, timed or not, include those on the perfect crystal, and the semilocal search for the defect's structures."]}}